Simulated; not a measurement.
{"formula": "Ag2Au3Zn3", "space_group": "Immm", "property": "electric field gradients and quadrupole couplings", "method": {"name": "r²SCAN", "program": "dft", "known_error": "These runs use's own PAW data, which differ from the ground state's."}, "notes": ["The gradients are for atoms at rest. Vzz is the tensor's principal value of largest size. A coupling is the size of eQVzz/h, for the isotope's tabulated quadrupole moment Q (Stone, IAEA, INDC(NDS)-0833, 2021). A site's number counts its element's sites in the structure's order.", "Spin–orbit coupling is left out, which can move the gradients at and beside Au. In our tests it moved some heavy elements' by next to nothing, and Bi's in Bi₂Se₃ by over half."], "caution": "Some of these results are doubtful; see the notes after them.", "values": {"sites": {"Ag": {"Vzz_1e21_V_per_m2": -1.04, "asymmetry": 0.1}, "Au1": {"Vzz_1e21_V_per_m2": 11.1, "asymmetry": 0.03, "Vzz_axis": "along a", "isotope": "197Au", "quadrupole_coupling_size_MHz": 146, "highest_NQR_line_MHz": 73.2}, "Au2": {"Vzz_1e21_V_per_m2": 8.83, "asymmetry": 0.55, "Vzz_axis": "along a", "isotope": "197Au", "quadrupole_coupling_size_MHz": 117, "highest_NQR_line_MHz": 61.3}, "Zn1": {"Vzz_1e21_V_per_m2": -0.94, "asymmetry": 0.41, "isotope": "67Zn", "quadrupole_coupling_size_MHz": 2.76, "highest_NQR_line_MHz": 0.802}, "Zn2": {"Vzz_1e21_V_per_m2": 0.68, "asymmetry": 0.24, "isotope": "67Zn", "quadrupole_coupling_size_MHz": 2.0, "highest_NQR_line_MHz": 0.594}}}, "structure": {"cell": {"a": 3.629, "b": 4.183, "c": 16.906}, "sites": [["Ag", "4i", 0, 0, 0.2461], ["Au", "2a", 0, 0, 0], ["Au", "4j", 0.5, 0, 0.3793], ["Zn", "2c", 0.5, 0.5, 0], ["Zn", "4j", 0.5, 0, 0.1246]], "relaxed_in": "r²SCAN", "starting_structure": "a calculated one from the Alexandria database"}, "ground_state": {"method": "r²SCAN", "program": "dft", "energy_above_hull_meV_per_atom": 29, "magnetic_order": "none"}, "notes_on_the_results": {"notes": ["By Löwdin's projections in the DFT code, Au1's d orbitals hold 9.78 electrons, and dxy + dx²−y² − (dxz + dyz)/2 − dz² is −0.01, with z along the axis of Vzz; Au2's d orbitals hold 9.79 electrons, and dxy + dx²−y² − (dxz + dyz)/2 − dz² is 0.00, with z along the axis of Vzz. These counts move charge from anions to cations, so they compare only between sites with like neighbours, and to about 0.03 electron. A positive imbalance makes Vzz more positive, but uneven p orbitals, which aren't counted, often outweigh it.", "The gradient at Au1 and Au2 is less sure than the known error says. Those of linear gold(I) were 11 to 38% too small, and those of square-planar gold(III) up to 1.9 mm/s off, most of all where the measured one is near zero.", "At Ag, Zn1 and Zn2, a coarser mesh of k-points may change the gradient by up to a quarter, or by 0.04 × 10²¹ V/m² where it is small.", "The remaining notes are on the crystal's structure and ground state.", "The crystal's relaxation moved far from the starting structure."]}, "run_times": {"this_property": ["r²SCAN single point with electric field gradients (8 atoms, 3,125 k-points): 92 s on 4 vCPUs (Intel Xeon).", "r²SCAN single point with electric field gradients on a coarser k-mesh as a check (8 atoms, 1,620 k-points): 53 s on 4 vCPUs (Intel Xeon).", "r²SCAN single point (8 atoms, 675 k-points): 39 s on 4 vCPUs (AMD EPYC).", "Together these used 12 vCPU-minutes."]}}